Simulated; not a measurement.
{"formula": "NaLaGa4S8", "space_group": "Fddd", "property": "point defect", "of": {"defect": "La on Ga's site", "site": ["Ga", "32h", 0.0855, 0.3047, 0.2501]}, "method": {"name": "HSE06 supercell at one k-point, with the atoms held where r²SCAN left them after a search in PBEsol, and corrected for its size", "program": "VASP 6.6.1, with our DFT code for the band gap and the permittivities, and pydefect 0.10.1 for the correction", "known_error": "This sort of defect wasn't checked systematically, but donors' levels deeper than 0.1 eV were 0.3 eV from measured ones on average, and anion vacancies' 0.5 eV; it binds localised holes less deeply than our study in r²SCAN, by up to 2 eV in the widest gaps."}, "notes": ["Where La has a partly filled d or f shell, its levels are less sure, since its structures and spins come from semilocal functionals, and a hybrid too can misplace such a shell. Much of the conduction-band bottom lies on La, whose 4f levels r²SCAN misplaces, so the defect's levels are less sure than usual.", "The remaining notes are on the crystal's structure and ground state.", "The gap in r²SCAN is typically 20 to 30% too narrow, by our tests."], "caution": "Some of these results are doubtful; see the notes after them.", "structure": {"origin_choice": 2, "cell": {"a": 12.205, "b": 20.365, "c": 20.518}, "sites": [["Na", "16g", 0.125, 0.125, 0.3719], ["La", "8a", 0.125, 0.125, 0.125], ["La", "8b", 0.125, 0.125, 0.625], ["Ga", "32h", 0.0855, 0.3047, 0.2501], ["Ga", "32h", 0.1244, 0.2612, 0.7522], ["S", "32h", 0.0034, 0.3438, 0.4974], ["S", "32h", 0.0022, 0.0016, 0.0838], ["S", "32h", 0.0042, 0.0019, 0.5834], ["S", "32h", 0.0149, 0.0802, 0.751]], "relaxed_in": "r²SCAN", "starting_structure": "a calculated one from the Materials Project"}, "values": {"host_band_gap_eV": 3.22, "stable_charges": [2, 1, 0], "transition_levels": [{"charges": "+2/+1", "above_valence_band_eV": 0.4, "below_conduction_band_eV": 2.82}, {"charges": "+1/0", "above_valence_band_eV": 0.62, "below_conduction_band_eV": 2.6}]}, "ground_state": {"method": "r²SCAN", "program": "our DFT code", "energy_above_hull_meV_per_atom": 0, "magnetic_order": "none"}, "notes_on_the_results": {"notes": ["Charges from +2 to −2 were calculated, in a supercell of 56 atoms whose images lie 11.9 Å apart. There, at one mean-value k-point, away from Γ, VASP relaxed 17 defect structures with PBEsol, and then, with r²SCAN, the best at each charge that the defect held. A relaxation stops, often at its first step in the second functional, once it is predicted to gain under 4 meV more in the first or 8 meV in the second, and that gain is counted. One that runs out of steps may have up to 50 meV left. The size correction (after Kumagai and Oba) uses a static permittivity of 9.1 to 11.0 by axis. Of two sites it is on the one that is lowest at a charge of 0, by 0.10 eV in PBEsol. Its other charges were started only there, and on another site its levels may differ.", "VASP then ran HSE06 on three of the defect's structures and on the perfect cell, with the atoms held. Those are the states that were stable in r²SCAN or might become so, with any other spin that lay lowest in PBEsol but that neither of the two could hold, and the hybrid hasn't tested any other charge. The valence-band top is the perfect cell's highest level, moved by r²SCAN's step from its k-point to the true top, and the gap of 3.2 eV is HSE06's by our DFT code.", "As the Fermi level rises through the gap, the defect's charge goes from +2 to +1, then 0. (+2/+1) lies 0.40 eV above the valence-band top and 2.82 eV below the conduction-band bottom. (+1/0) lies 0.62 eV above the valence-band top and 2.60 eV below the conduction-band bottom. No negative state was found to be stable in the gap.", "Counting from the valence-band top, the study from r²SCAN's energies, in the same gap, has (+1/0) at 1.08 eV. That study's energy at a charge of +1 isn't plain r²SCAN's, whose self-interaction tends to spread a carrier. The trapped hole's energy is taken from its orbital, as calculated in the same structure without that carrier.", "At a charge of 0, it has 5 S at 2.65 to 3.10 Å and 1 Ga at 3.21 Å, where Ga had 4 S at 2.25 to 2.30 Å and 1 Ga at 3.05 Å, and lies 0.5 Å off the site. At a charge of +1, with one unpaired electron and 75% of the atoms' spin on one S, it has 7 S at 2.77 to 3.36 Å, where Ga had 4 S at 2.25 to 2.30 Å (of which 1 S is now 4.73 Å away), and lies 2.5 Å off the site. At a charge of +2, it has 5 S at 2.70 to 2.97 Å, where Ga had 4 S at 2.25 to 2.30 Å, and lies 0.7 Å off the site, and one S atom has moved 1.1 Å away from the defect's site, and two S have formed a bond of 2.09 Å.", "With self-interaction taken out, the study in r²SCAN traps a hole 1.08 eV from the valence-band top, at a charge of +1. Methods can differ by half an eV or more on such a carrier, even on one structure.", "At a charge of +1 it has moved so far that it is really an interstitial beside a vacancy. An electron that might trap itself beside it wasn't sought. This La has no valence electron left to give once the defect's charge is 0, so at +2 the further holes are on the host's atoms. Only the nearest neighbours are listed, so longer bonds may be left out.", "The charge +1 is stable by only 0.11 eV, which is within this method's error, so it may not be stable at all. HSE06 often makes so wide a gap too narrow, by a few tenths of an eV or, in the widest, by over 2 eV, so levels may lie further from one edge or both than is given, and one just inside the true gap may be missed."]}, "run_times": {"this_property": ["Our DFT code, r²SCAN single point (56 atoms, 2×2×2 k-mesh): 27 s on 4 vCPUs (AMD EPYC).", "Our DFT code, HSE06 single point (56 atoms, 4 k-points): 2.7 min on 32 vCPUs (Intel Xeon).", "Our DFT code, r²SCAN single point with band energies (56 atoms, 3×3×3 k-mesh, bands at 4 k-points): 14 s on 16 vCPUs (AMD EPYC).", "Our DFT code, r²SCAN DFPT Γ-point phonons, permittivity and Born charges with their ground state (56 atoms, 16 k-points, further k-points of its own for the field's response): 8.1 min on 16 vCPUs (AMD EPYC).", "pydefect, finite-size charge corrections, 24 runs: 1 to 3 s each on 4 vCPUs (AMD EPYC), summing to 56 s.", "Its runs, timed or not, include those on the perfect crystal, and the semilocal search for the defect's structures."]}}